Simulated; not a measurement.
{"formula": "Li2P3", "space_group": "C2/m", "property": "spin–orbit splittings at the band edges", "method": {"name": "r²SCAN with spin–orbit coupling", "program": "dft", "known_error": "In our tests on 11 semiconductors with no atom heavier than tellurium, r²SCAN's split-off energies were typically 5% under the measured ones (in Carrier and Wei, arXiv:cond-mat/0403409), while its gaps are usually too narrow, and its spin splittings have had only one test against measurement (Sakano et al., arXiv:1205.3005)."}, "notes": ["The bands, and so the gap, were made self-consistent with spin–orbit coupling, with no atom moved.", "The crystal has an inversion, which with time reversal keeps every level twofold, so no band's spins are split.", "Coordinates of k are in the reciprocal axes of the conventional cell."], "structure": {"cell": {"a": 5.937, "b": 14.093, "c": 4.523, "beta": 113.98}, "sites": [["Li", "4g", 0, 0.0922, 0], ["Li", "4h", 0, 0.2579, 0.5], ["P", "4i", 0.315, 0, 0.5091], ["P", "8j", 0.1761, 0.3712, 0.2125]], "relaxed_in": "r²SCAN", "starting_structure": "a guess, made by putting other elements into another crystal's structure, and relaxing or resizing it with learned potentials"}, "values": {"r²SCAN_gap_without_the_coupling_eV": 1.07, "r²SCAN_gap_with_the_coupling_eV": 1.07, "valence_top_at": "near k = (0.1, 0.25, −0.44)", "conduction_bottom_at": "near k = (0.15, 0, −0.37)", "valence_spin_splitting_meV": 0, "valence_spin_splitting_coefficient_α_eV_Å": 0, "conduction_spin_splitting_meV": 0, "conduction_spin_splitting_coefficient_α_eV_Å": 0}, "ground_state": {"method": "r²SCAN", "program": "dft", "energy_above_hull_meV_per_atom": 8, "magnetic_order": "none"}, "notes_on_the_results": {"notes": ["Without the coupling, neither edge is a threefold level that lies clear of the other bands, so no split-off energy is given.", "The remaining notes are on the crystal's structure and ground state.", "At its size, the gap in r²SCAN is typically 20 to 40% too narrow, by our tests, and can be under half the real one."]}, "run_times": {"this_property": ["r²SCAN+SOC single point with band energies (10 atoms, 63 k-points, with a search for the band edges over many further k-points): 7 s on 16 vCPUs (AMD EPYC)."]}}